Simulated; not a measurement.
{"formula": "AuSn4", "space_group": "Ccce", "property": "dilute substitutional solute", "of": {"solute": "Fe"}, "method": {"name": "r²SCAN supercell, relaxed in a fixed cell and corrected for its strain", "program": "dft", "known_error": "In pure non-magnetic metals, plain r²SCAN missed 22 measured heats of solution by 0.13 eV on average and up to 0.5, 32 changes of volume by 0.6 Å³ and up to 3.8, with transition metals' the worst, and 18 bindings with a vacancy by 0.07 eV and up to 0.2, and all three heats at saturation were 0.3 to 0.7 eV too high; no compound was checked."}, "notes": ["One atom of Fe took the place of one of Au or Sn in a supercell of 60 atoms that repeats every 11.9 Å, and the atoms were relaxed in the fixed cell. Each of two unlike sites was calculated.", "The values leave out spin–orbit coupling.", "The remaining notes are on the crystal's structure and ground state.", "r²SCAN puts grey tin, the reference for Sn, about 0.1 eV per atom too far below white tin, the metal (against the real difference in Mehl et al., arXiv:2010.07168). So a metal's formation energy can be about 0.1 eV too high for each Sn atom, as our fit to measured intermetallics also finds, with a wide scatter. That changes its energy above the hull only where elemental Sn is a competing phase."], "values": {"replaces": "Au", "heat_of_solution_from_its_element_eV": 0.5, "chemical_potential_of_the_replaced_atom_for_that_heat_from_its_element_eV": -0.29, "heat_of_solution_at_saturation_eV": 0.5, "change_of_volume_Å3_per_solute_atom": -10.7, "solute_moment_μB": 2.4}, "structure": {"origin_choice": 2, "cell": {"a": 6.577, "b": 11.854, "c": 6.538}, "sites": [["Au", "4a", 0, 0.25, 0.25], ["Sn", "16i", 0.1647, 0.1194, 0.5852]], "relaxed_in": "r²SCAN", "starting_structure": "a calculated one from the Materials Project"}, "ground_state": {"method": "r²SCAN", "program": "dft", "energy_above_hull_meV_per_atom": 85, "magnetic_order": "none"}, "notes_on_the_results": {"notes": ["Its heat of solution on Au is 0.50 eV, counted from ferromagnetic bcc Fe (space group Im-3m). By these energies the host lies above a mixture of other phases, and so can't grow in equilibrium. The conditions that those would set stand in for its growth, with a chemical potential, counted from the element at 0 K, of −0.29 eV for Au. The heat would be 1.35 eV on Sn. None of the compounds of Fe that were calculated would form first in that growth, so the heat at saturation is the same. The higher the heat at saturation, the less dissolves. The host lies 85 meV per atom above its competing phases of other formulas, and is taken as level with them for the chemical potentials, which is a convention: setting them by the host and some of those phases could move a heat by many times that much. r²SCAN puts the magnetic metal Fe too low in energy beside many of its compounds, so a heat that is counted from it may be some tenths of an eV too high, above all where the solute loses its moment.", "With the Fe on Au, relaxing moves the nearest atoms: 8 Sn by 0.15 Å inwards. The Fe stays on the site, and as nearest neighbours has 8 Sn at 2.75 Å. By the cell's stress and the host's bulk modulus, each atom of Fe would shrink the crystal by 10.7 Å³, or 42% of a mean atom's volume. The Fe has a moment of 2.37 μB. A real solute's may fluctuate or be screened, which this calculation can't show, and its size and heat depend on it. The cell has a net moment of 1.88 μB, along the solute's.", "On Sn the Fe would change the volume by −0.2 Å³, ends 1.77 Å off the site, has a moment of 2.67 μB, and has 2 Au at 2.62 to 3.00 Å and 6 Sn at 2.62 to 2.99 Å.", "No site between the atoms was calculated. Each cell was relaxed again after the Fe had been pushed 0.3 Å off its place, so that no symmetry could hold it. That gained no more than 0.02 eV. A lower form may still have been missed. Zero-point motion and the entropy of vibrations are left out."]}, "run_times": {"this_property": ["Choice of a supercell: 2 s on 16 vCPUs (AMD EPYC).", "r²SCAN single point, 6 runs: from 15 s (10 atoms, 750 k-points) to 6.7 min (60 atoms, 5×5×5 k-mesh, spin-polarised) on 16 vCPUs (AMD EPYC), summing to 13 min.", "r²SCAN single point (60 atoms, 5×5×5 k-mesh, spin-polarised): 16 min on 32 vCPUs (Intel Xeon).", "r²SCAN relaxation in a fixed cell, 8 runs (60 atoms, 16 k-points): from 77 s (4 steps) to 7.9 min (13 steps) on 16 vCPUs (AMD EPYC), summing to 37 min.", "Together these used 22 vCPU-hours.", "Its runs, timed or not, include those on the perfect crystal, but not any shared ones behind its elements' energies and its competing phases."]}}